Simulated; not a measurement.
{"formula": "C17H26N2O9", "space_group": "P1", "property": "refractive index and optical absorption", "method": {"name": "r²SCAN+rVV10 by independent particles, moved to HSE06's gap, without excitons, local fields, phonons or spin–orbit coupling", "program": "dft", "known_error": "In our tests on three crystals of molecules or rare-gas atoms the refractive index was 6 to 9% too high, partly because their relaxed cells are denser than the measured ones."}, "notes": ["The onsets rest on HSE06's gap, which is too narrow in such crystals, and leave out excitons, which lower a real edge and so take back much of that error, or reverse it. In our two tests, that gap lay 0.3 and 0.4 eV above the measured edge of absorption.", "Coordinates of k are in the reciprocal axes of the conventional cell.", "The remaining notes are on the crystal's structure and ground state.", "In a crystal of molecules, the gap in r²SCAN+rVV10 was typically 35 to 45% narrower than by G₀W₀ in our tests."], "structure": {"cell": {"a": 4.906, "b": 9.18, "c": 10.424, "alpha": 87.7, "beta": 80.84, "gamma": 85.98}, "sites": [["C", "1a", 0, 0, 0], ["C", "1a", 0.0288, 0.7558, 0.6588], ["C", "1a", 0.1273, 0.8571, 0.7508], ["C", "1a", 0.1624, 0.7729, 0.8775], ["C", "1a", 0.2143, 0.8715, 0.9849], ["C", "1a", 0.2425, 0.162, 0.8237], ["C", "1a", 0.3076, 0.3582, 0.5043], ["C", "1a", 0.2916, 0.6219, 0.2667], ["C", "1a", 0.3847, 0.2513, 0.6064], ["C", "1a", 0.3945, 0.5368, 0.9043], ["C", "1a", 0.384, 0.7112, 0.1468], ["C", "1a", 0.6584, 0.4485, 0.8625], ["C", "1a", 0.7153, 0.9063, 0.378], ["C", "1a", 0.7808, 0.7986, 0.482], ["C", "1a", 0.8421, 0.187, 0.1577], ["C", "1a", 0.9251, 0.2981, 0.2434], ["C", "1a", 0.983, 0.0801, 0.8693], ["H", "1a", 0.0912, 0.3979, 0.5242], ["H", "1a", 0.1489, 0.2982, 0.235], ["H", "1a", 0.0674, 0.6226, 0.2896], ["H", "1a", 0.1861, 0.6692, 0.6276], ["H", "1a", 0.2476, 0.1166, 0.1082], ["H", "1a", 0.3534, 0.3068, 0.4103], ["H", "1a", 0.2783, 0.2339, 0.8993], ["H", "1a", 0.331, 0.8946, 0.7062], ["H", "1a", 0.4384, 0.4506, 0.5006], ["H", "1a", 0.4256, 0.0891, 0.7956], ["H", "1a", 0.378, 0.5105, 0.2496], ["H", "1a", 0.4271, 0.9052, 0.9644], ["H", "1a", 0.3783, 0.6615, 0.3481], ["H", "1a", 0.4916, 0.9304, 0.3915], ["H", "1a", 0.6414, 0.3874, 0.7766], ["H", "1a", 0.6946, 0.3722, 0.9415], ["H", "1a", 0.778, 0.8574, 0.2831], ["H", "1a", 0.8329, 0.5161, 0.8382], ["H", "1a", 0.8079, 0.1608, 0.8856], ["H", "1a", 0.7995, 0.9555, 0.0334], ["H", "1a", 0.8437, 0.4058, 0.2139], ["H", "1a", 0.8362, 0.7105, 0.7041], ["H", "1a", 0.8721, 0.0272, 0.6969], ["H", "1a", 0.8345, 0.2751, 0.3443], ["H", "1a", 0.8183, 1.0066, 0.3817], ["H", "1a", 0.9787, 0.7142, 0.9145], ["O", "1a", 0.193, 0.255, 0.7138], ["O", "1a", 0.2004, 0.4949, 0.9797], ["O", "1a", 0.1716, 0.7919, 0.1077], ["O", "1a", 0.3986, 0.6707, 0.8456], ["O", "1a", 0.5974, 0.1736, 0.5951], ["O", "1a", 0.5979, 0.1778, 0.1435], ["O", "1a", 0.6202, 0.7108, 0.0911], ["O", "1a", 0.6742, 0.6833, 0.5071], ["O", "1a", 0.9747, 0.8439, 0.5464], ["N", "1a", 0.0502, 0.0989, 0.0971], ["N", "1a", 0.917, 0.9758, 0.7798]], "relaxed_in": "r²SCAN+rVV10", "starting_structure": "a measured one from the Crystallography Open Database"}, "values": {"refractive_index_at_long_wavelengths": 1.58, "electronic_permittivity": 2.5, "refractive_index_at_589_nm": 1.59, "refractive_index_at_589_nm_by_polarisation": {"at 42° from c": 1.56, "at 44° from b": 1.59, "at 23° from a": 1.63}, "birefringence_at_long_wavelengths": 0.065, "birefringence_at_589_nm": 0.07, "abbe_number": 62, "onset_of_direct_absorption_at_1_per_μm_eV": 5.89, "onset_above_band_gap_eV": 0.04, "onset_of_direct_absorption_at_10_per_μm_eV": 6.92, "direct_absorption_at_589_nm_per_μm": 0, "efficiency_of_an_ideal_solar_cell_0.5_μm_thick_by_direct_absorption_percent": 0.0}, "ground_state": {"method": "r²SCAN+rVV10", "program": "dft", "energy_above_hull_meV_per_atom": 171, "magnetic_order": "none"}, "notes_on_the_results": {"notes": ["Every transition is moved up by 1.19 eV, which makes the least direct gap 5.86 eV, as in HSE06. That is also its band gap, to within 0.02 eV.", "The transition across r²SCAN+rVV10's least direct gap, at the zone-boundary point k = (0.5, 0.5, 0.5), is weak: its Kane energy 2|p|²/m is 0.06 eV, as a mean over polarisations. The first transition at that point whose mean Kane energy is 1 eV or more lies 1.72 eV higher.", "Some polarisation reaches 1 per μm at 5.86 eV, and each has done so by 6.37 eV. But they don't all reach it at once until 6.57 eV.", "Up to 13 eV, the mean ε₂, smoothed by 0.1 eV, has peaks of 0.94 at 7.5 eV, 1.5 at 8.0 eV and 2.1 at 9.7 eV.", "The remaining notes are on the crystal's structure and ground state.", "Its volume ends 11% smaller than in the measured structure from which it began. The calculation leaves out thermal and zero-point expansion."]}, "run_times": {"this_property": ["HSE06 single point with band energies (54 atoms, 12 k-points, bands at 6 k-points): 55 s on 16 vCPUs (Intel Xeon).", "r²SCAN+rVV10 single point with independent-particle optics (54 atoms, 40 k-points, 20-point k-mesh for the optics, 199 bands, k·p interpolation between the k-points): 61 s on 16 vCPUs (Intel Xeon).", "r²SCAN+rVV10 single point with independent-particle optics (54 atoms, 40 k-points, 1 k-point for the optics, 84 empty bands): 33 s on 16 vCPUs (AMD EPYC).", "Together these used 40 vCPU-minutes."]}}